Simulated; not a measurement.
{"formula": "BaCa(BO3)F", "space_group": "Cm", "property": "piezoelectric response", "method": {"name": "r²SCAN, from the Berry phases and stresses of strained cells, the Born charges and the vibrations at Γ, at 0 K", "program": "dft", "known_error": "In our tests of r²SCAN on three crystals like wurtzite, d₃₃ was 2 to 20% from the measured one, and a soft crystal's coefficients, or those whose electrons' and atoms' parts largely cancel, can be much further off."}, "notes": ["The coefficients are the independent ones of one domain, in Voigt's notation, with x along a and y in the plane of a and b. e is for a held strain, and d for a free crystal. Both change sign in the inverted crystal.", "The remaining notes are on the crystal's structure and ground state.", "The gap in r²SCAN is typically 20 to 30% too narrow, by our tests."], "caution": "Some of these results are doubtful; see the notes after them.", "structure": {"cell": {"a": 8.765, "b": 15.895, "c": 4.416, "beta": 90.7}, "sites": [["Ba", "2a", 0, 0, 0], ["Ba", "4b", 0.0787, 0.3493, 0.9376], ["Ca", "2a", 0.3355, 0, 0.4915], ["Ca", "4b", 0.4087, 0.3056, 0.438], ["B", "2a", 0.7094, 0, 0.4642], ["B", "4b", 0.2192, 0.1629, 0.4529], ["O", "2a", 0.5911, 0, 0.6681], ["O", "4b", 0.1203, 0.0951, 0.4675], ["O", "4b", 0.1611, 0.244, 0.4469], ["O", "4b", 0.2696, 0.4252, 0.3634], ["O", "4b", 0.3756, 0.1508, 0.445], ["F", "2a", 0.3102, 0, 0.9904], ["F", "4b", 0.4001, 0.3069, 0.9365]], "relaxed_in": "r²SCAN", "starting_structure": "a calculated one from the Alexandria database"}, "values": {"largest_longitudinal_e_C_per_m2": 0.71, "largest_longitudinal_d_pC_per_N": null, "largest_shear_d_pC_per_N": null, "size_of_hydrostatic_d_pC_per_N": 3.3, "largest_longitudinal_g_mV_m_per_N": null, "largest_thickness_coupling_k2_percent": 3.7, "largest_shear_thickness_coupling_k2_percent": null, "largest_clamped_film_e31f_C_per_m2": null, "largest_harvesting_figure_GPa": null, "e_C_per_m2": {"e11": 0.34, "e12": 0.08, "e13": -0.33, "e15": 0.14, "e24": 0.2, "e26": 0.71, "e31": 0.06, "e32": 0.02, "e33": 0.63, "e35": -0.1}, "d_pC_per_N": null, "elastic_constants_GPa": {"C11": 124, "C12": 55.1, "C13": 49.3, "C22": 155, "C23": 45.6, "C33": 128, "C44": 25.1, "C55": 32.5, "C66": 6.4, "C15": -1.6, "C25": -1.4, "C35": 0.4, "C46": 1.1}}, "ground_state": {"method": "r²SCAN", "program": "dft", "energy_above_hull_meV_per_atom": 7, "magnetic_order": "none"}, "notes_on_the_results": {"notes": ["The longitudinal e is largest in size along (x, y, z) = (−0.27, 0.00, 0.96), at +0.71 C/m². Of that, −0.05 comes from the electrons with the atoms held, and +0.76 from the atoms' shifts.", "A plate's most nearly longitudinal thickness vibration has a coupling k² of up to 3.7%, with the plate's normal along (x, y, z) = (0.73, 0.66, 0.18). Along it, the static permittivity with the cell held is 12.4, and the stiffness against stretching is 102 GPa. A shear thickness vibration's k² is too unsure to count as a result, since a small error in the forces would change it by more than a quarter.", "A clamped film's transverse coefficient e₃₁,f is too unsure to count as a result, since a small error in the forces would change it by more than a quarter.", "The strain coefficients d are too unsure to count one by one, since together they would change by more than a quarter with C₁₁, C₂₂, … C₆₆ each 1 GPa stiffer and the vibrations stiffer by their likely error. Most of that change comes from the vibrations, the lowest of which is at 44 cm⁻¹. So stiffened, the largest longitudinal d would be 22.9 pC/N, a plate's largest voltage coefficient g would be 168 mV m/N and the largest shear coefficient would be 57.0 pC/N. The hydrostatic coefficient, which is the polarisation that an equal pressure on all sides gives, is less sensitive, and is 3.3 pC/N in size.", "Those oversensitive figures came out as follows: the shear k² 34.9%, e₃₁,f 1.46 C/m², e₃₁,f²/ε 13.5 GPa, the largest longitudinal d 43.3 pC/N, a plate's largest g 261.6 mV m/N and the largest shear coefficient 110.0 pC/N."]}, "run_times": {"this_property": ["r²SCAN DFPT Γ-point phonons, permittivity and Born charges with their ground state (21 atoms, 32 k-points, further k-points of its own for the field's response): 55 s on 16 vCPUs (AMD EPYC).", "r²SCAN single point with Berry-phase polarisation, 5 runs (21 atoms, 54 k-points): 21 to 26 s each on 4 vCPUs (AMD EPYC), summing to 2.0 min.", "r²SCAN single point with Berry-phase polarisation, 4 runs (21 atoms, 54 k-points): 10 to 12 s each on 16 vCPUs (AMD EPYC), summing to 43 s.", "Together these used 34 vCPU-minutes."]}}